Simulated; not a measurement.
{"formula": "Tl3BS3", "space_group": "P2_1/m", "property": "point defect", "of": {"defect": "Tl vacancy", "site": ["Tl", "2e", 0.1675, 0.25, 0.0168]}, "method": {"name": "HSE06 supercell at one k-point, with the atoms held where r²SCAN left them after a search in PBEsol, and corrected for its size", "program": "VASP 6.6.1, with our DFT code for the band gap and the permittivities, and pydefect 0.10.1 for the correction", "known_error": "This sort of defect wasn't checked systematically, but donors' levels deeper than 0.1 eV were 0.3 eV from measured ones on average, and anion vacancies' 0.5 eV; it binds localised holes less deeply than our study in r²SCAN, by up to 2 eV in the widest gaps."}, "notes": ["A shallow level's depth isn't the hybrid's own, since the model takes its mass and permittivity from the study in r²SCAN.", "The remaining notes are on the crystal's structure and ground state.", "The gap in r²SCAN is typically 20 to 30% too narrow, by our tests.", "With spin–orbit coupling a gap in r²SCAN is usually too narrow, so it needn't be nearer the real one than the gap without."], "structure": {"cell": {"a": 5.581, "b": 9.807, "c": 6.716, "beta": 97.71}, "sites": [["Tl", "2e", 0.1675, 0.25, 0.0168], ["Tl", "4f", 0.2772, 0.5517, 0.6728], ["B", "2e", 0.6102, 0.25, 0.7393], ["S", "2e", 0.3252, 0.25, 0.5713], ["S", "4f", 0.2497, 0.5881, 0.178]], "relaxed_in": "r²SCAN", "starting_structure": "a measured one from the Crystallography Open Database"}, "values": {"host_band_gap_eV": 1.76, "stable_charges": [0, -1], "further_charges_may_be_stable": true, "transition_levels": [{"charges": "0/-1", "above_valence_band_eV": 0.01, "below_conduction_band_eV": 1.74, "kind": "shallow acceptor"}]}, "ground_state": {"method": "r²SCAN", "program": "our DFT code", "energy_above_hull_meV_per_atom": 0, "magnetic_order": "none"}, "notes_on_the_results": {"notes": ["Charges from +1 to −1 were calculated, in a supercell of 56 atoms whose images lie 11.9 Å apart. There, at one mean-value k-point, away from Γ, VASP relaxed eight defect structures with PBEsol, and then, with r²SCAN, the best at each charge that the defect held. A relaxation stops, often at its first step in the second functional, once it is predicted to gain under 4 meV more in the first or 8 meV in the second, and that gain is counted. One that runs out of steps may have up to 50 meV left. The size correction (after Kumagai and Oba) uses a static permittivity of 22 to 26 by axis. Of two sites it is on the one that is lowest at a charge of −1, by 0.06 eV in PBEsol. Its other charges were started only there, and on another site its levels may differ.", "VASP then ran HSE06 on three of the defect's structures and on the perfect cell, with the atoms held. Those are the states that were stable in r²SCAN or might become so, and the hybrid hasn't tested any other charge. The valence-band top is the perfect cell's highest level, moved by r²SCAN's step from its k-point to the true top, and the gap of 1.8 eV is HSE06's by our DFT code. These values leave out spin–orbit coupling, which narrows the ground state's gap by 0.13 eV.", "As the Fermi level rises through the gap, the defect's charge goes from 0 to −1. (0/−1) is shallow: no deeper state of its hole was found, and a hydrogen-like model with a calculated band mass of 0.6 free-electron masses binds it by roughly 0.015 eV. No positive state was found to be stable in the gap (but no starting structure put a second hole into the first one's distortion).", "Counting from the valence-band top, the study from r²SCAN's energies, in the same gap, has (0/−1) at 0.16 eV. That study's energy at a charge of 0 isn't plain r²SCAN's, whose self-interaction tends to spread a carrier. The trapped hole's energy is taken from its orbital, as calculated in the same structure without that carrier.", "At a charge of −1, its 5 nearest S (at first 2.97 to 3.50 Å away) move about 0.05 Å outwards, and its 2 nearest B (at first 3.29 to 3.41 Å away) move by under 0.05 Å on average.", "These further numbers aren't settled. Another state at a charge of 0 isn't counted, since some of the charge is in a band. If it is counted, then by HSE06's own states, at 0 and −1, (0/−1) lies 0.08 eV inside the valence band. The energy of so spread a hole depends on the cell. At its one k-point, the perfect crystal's highest filled level lies 0.25 eV below the valence-band top, and the hole gains up to 0.09 eV by exchange with itself."]}, "run_times": {"this_property": ["Our DFT code, r²SCAN single point (14 atoms, 36 k-points): 4 s on 4 vCPUs (AMD EPYC).", "Our DFT code, r²SCAN single point (14 atoms, 120 k-points): 9 s on 16 vCPUs (Intel Xeon).", "Our DFT code, HSE06 single point with band energies (14 atoms, 32 k-points, bands at 6 k-points): 3.9 min on 16 vCPUs (Intel Xeon).", "Our DFT code, r²SCAN single point with band energies (14 atoms, 72 k-points, bands at 4 k-points): 10 s on 4 vCPUs (AMD EPYC).", "Our DFT code, r²SCAN DFPT Γ-point phonons, permittivity and Born charges with their ground state (14 atoms, 40 k-points, further k-points of its own for the field's response): 85 s on 16 vCPUs (AMD EPYC).", "Our DFT code, r²SCAN DFPT Γ-point phonons with their ground state (14 atoms, 168 k-points): 70 s on 16 vCPUs (AMD EPYC).", "pydefect, finite-size charge corrections, 14 runs: 2 to 5 s each on 4 vCPUs (AMD EPYC), summing to 41 s.", "Its runs, timed or not, include those on the perfect crystal, and the semilocal search for the defect's structures."]}}